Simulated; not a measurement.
{"formula": "Cu3(P2O7)2", "space_group": "P-1", "property": "refractive index and optical absorption", "method": {"name": "r²SCAN by independent particles, moved to HSE06's gap, without excitons, local fields, phonons or spin–orbit coupling", "program": "dft", "known_error": "We have no test on magnets, and in our tests on 54 other crystals with direct gaps over 1.2 eV, it missed the refractive index measured below the gap by 3% on average."}, "notes": ["HSE06 can hold up moments and open a false gap in a compound of more than divalent copper that is really a metal.", "The onsets share the error of HSE06's gap. In our tests on nine magnetic oxides of copper, HSE06's gap was always wider than the measured one, by 1.4 eV on average.", "The remaining notes are on the crystal's structure and ground state.", "r²SCAN can choose the wrong magnetic order, or give one to a crystal that really has none."], "caution": "Some of these results are doubtful; see the notes after them.", "structure": {"cell": {"a": 4.674, "b": 7.245, "c": 7.913, "alpha": 65.19, "beta": 83.33, "gamma": 69.55}, "sites": [["Cu", "1a", 0, 0, 0], ["Cu", "2i", -0.0069, 0.1781, 0.5593], ["P", "2i", 0.3683, 0.1439, 0.2001], ["P", "2i", 0.3821, 0.4558, 0.3252], ["O", "2i", 0.2284, 0.7015, 0.2564], ["O", "2i", 0.2256, 0.0343, 0.3873], ["O", "2i", 0.2243, 0.1571, 0.0347], ["O", "2i", 0.3025, 0.3882, 0.1716], ["O", "2i", 0.2732, 0.611, 0.6584], ["O", "2i", 0.2614, 0.3341, 0.5087], ["O", "2i", 0.2812, 0.9606, 0.7873]], "relaxed_in": "r²SCAN", "starting_structure": "a calculated one from the Materials Project"}, "values": {"refractive_index_at_long_wavelengths": 2.21, "electronic_permittivity": 4.89, "refractive_index_at_589_nm": 1.75, "refractive_index_at_589_nm_by_polarisation": {"nearly perpendicular to the ab plane": 0.34, "at 15° from b": 2.37, "at 34° from a": 2.55}, "birefringence_at_long_wavelengths": 0.304, "birefringence_at_589_nm": 2.208, "abbe_number": null, "onset_of_direct_absorption_at_1_per_μm_eV": 1.87, "onset_above_band_gap_eV": 0.04, "onset_of_direct_absorption_at_10_per_μm_eV": 1.87, "direct_absorption_at_589_nm_per_μm": 12, "efficiency_of_an_ideal_solar_cell_0.5_μm_thick_by_direct_absorption_percent": 25.0}, "ground_state": {"method": "r²SCAN", "program": "dft", "energy_above_hull_meV_per_atom": 51, "magnetic_order": "antiferromagnetic"}, "notes_on_the_results": {"notes": ["Every transition is moved up by 1.49 eV, which makes the least direct gap 1.87 eV, as in HSE06. The band gap in HSE06 is 1.83 eV, and without phonons nothing is absorbed between the two.", "The transition across r²SCAN's least direct gap is weak: its Kane energy 2|p|²/m is 0.03 eV, as a mean over polarisations. No transition at that point up to 3.0 eV higher has a mean Kane energy of 1 eV. But absorption is strong just above that gap, so the transition across the least direct gap doesn't describe the edge.", "The polarisations' onsets lie close together: their spread, from where one reaches 1 per μm to where all do, is 0.01 eV.", "Up to 9 eV, the mean ε₂, smoothed by 0.1 eV, has peaks of 5.8 at 1.9 eV and 4.2 at 3.1 eV.", "Light of 589 nm lies above the direct gap, so the index there is the real part of a complex one, which we haven't tested and which can change fast with the wavelength. The mean index doesn't rise from 656 nm to 486, where it is 3.70 and 2.52, so it has no Abbe number.", "The mean indices, the absorption, its onsets and the efficiency are from n and k averaged over the three principal polarisations, whose permittivities are the eigenvalues of the complex tensor. The electronic permittivity is the mean of those eigenvalues in the static limit, and so needn't be the mean index squared. At 589 nm the three polarisations have indices of 0.34, 2.37 and 2.55, and coefficients 4πk/λ of 35, 0.50 and 0.21 per μm. Where the polarisations differ much, a real film or powder can be far from their mean, depending on its grains' size and orientation. For the first polarisation, ε₁ is negative, and a flat face would reflect 70% of the light, so the coefficient says how fast light dies away inside the crystal, and not how much of a beam is absorbed. Strong transitions at lower photon energies push at least one polarisation's ε₁ near or below zero there. Local fields and those transitions' lifetimes would move and weaken that resonance, so the values at this wavelength are only rough.", "Sunlight (AM1.5G) offers 18.7 mA/cm² above the band gap of 1.83 eV, of which a film 500 nm thick on a mirror, with no reflection at its front, absorbs 17.7. With only the radiative loss of a perfect absorber with that gap, a film's efficiency would be 25.0%. That is as uncertain as the absorption near the edge.", "The shift exceeds the gap that it corrects, so the strength of the absorption near the edge is uncertain. Where that absorption is strong, the index is uncertain too, even at long wavelengths. In a magnet one shift for all transitions is crude, and those within an ion's own shell, which colour many such crystals, are missing. Local fields, which are strong in a molecule or a molecular ion, would lower the index most along its bonds, and can halve the birefringence.", "The remaining notes are on the crystal's structure and ground state.", "The crystal's relaxation moved far from the starting structure.", "Without a U, the gap in r²SCAN of a compound with moments on an open d shell can be several times too narrow."]}, "run_times": {"this_property": ["HSE06 single point with band energies (42 atoms, 18 k-points, bands at 9 k-points, spin-polarised): 92 s on 16 vCPUs (AMD EPYC).", "r²SCAN single point with independent-particle optics (42 atoms, 252 k-points, 268 bands, k·p interpolation between the k-points, spin-polarised): 7.7 min on 16 vCPUs (Intel Xeon).", "r²SCAN single point with independent-particle optics (42 atoms, 252 k-points, 1 k-point for the optics, 47 empty bands, spin-polarised): 5.7 min on 16 vCPUs (Intel Xeon).", "Together these used 4.0 vCPU-hours."]}}